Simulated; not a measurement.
{"title": "GaBr₃ leaving (*AsH)(*Br)₂GaBr, on bare In₀.₅Ga₀.₅As(110) (after 3 HBr)", "sort": "desorption of a product", "process": "chemical etching, by neutral molecules or atoms in a vacuum, with no ions, light or solvent", "equation": "(*AsH)(*Br)₂GaBr → the surface without it + GaBr₃(g)", "notation": "A star marks an atom that is bound to the rest of the solid, a dot a dangling bond, and (g) one molecule or atom in the gas.", "surface": "bare In₀.₅Ga₀.₅As(110). The surface had already been through *Ga + *As + HBr(g) → *Ga–Br + *As–H. Then came *GaBr + *As + HBr(g) → *GaBr–Br + *As–H. Then came *GaBr₂ + *As + HBr(g) → *GaBr₂–Br + *As–H. Each earlier step gave the lowest such product that a search found, whatever its barrier. A freer search of one of those steps ended with another bond broken, and the search for this step didn't start from that form, whatever its energy.", "series": [{"series": "A surface atom desorbs with its end groups (the earlier steps: 3 × HBr on one cation; what leaves with it: Br₃)", "what_changes": "the surface and its site", "here": "bare In₀.₅Ga₀.₅As(110); Ga"}, {"series": "A surface atom desorbs with its end groups (the surface: bare In₀.₅Ga₀.₅As(110); the earlier steps: 3 × HX on one Ga; what leaves with it: X₃; the atom: Ga)", "what_changes": "the halogen X", "here": "Br"}], "method": {"slab": "The slab was cut from the bulk crystal, with 5 atomic layers and a bare, relaxed back. The lowest 2 are held. For this record DFT relaxed all but the 24 held atoms of the slab's 66 (Ga₁₅In₁₅As₃₀H₃Br₃), in a periodic cell of 10.16 by 14.35 Å at 90° (1.46 nm²) that is 25 Å high.", "dft": "Plane-wave PAW DFT, with a cutoff of 510 eV (around which the plane waves fade out), a 2×2 mesh of k-points shifted from Γ by 0.5 and 0.5 of a step, Gaussian smearing of 0.01 eV and a dipole correction. Each gas is one molecule in a box, at the same cutoff. Structures were converged on r²SCAN+rVV10's own forces, to 0.03 eV/Å unless a doubt says otherwise, by our optimiser, in which a learned potential only chooses the next point. Each energy is then a single point with a search for lower electronic states, magnetic ones included. The values in HSE06-D3(BJ), rev-vdW-DF2, RPBE and ωB97M-V are such single points on r²SCAN+rVV10's structures, and not those methods' own minima or saddles. RPBE has no dispersion term, so can put a state that dispersion binds, as it does a large adsorbed molecule, far too high.", "search": "Paths were searched with the potential PET-MAD (PET-MAD-S 1.6, learned from r²SCAN without spin), with D3(BJ) added. From 1 choice of reacting atoms it relaxed 80 poses with the bonds half made, tried to climb from 1 of them to saddles, and drove the bonds from 10 other starts, and found 10 paths, repeats included. One of the lowest paths was then tried in DFT. A lower path, or another reaction altogether, may exist. Beside those counts, a second search from 24 new starts, with another learned potential, offered DFT no further path. The lowest product was also sought by a second search, from new starts.", "zero_point_terms": "They are harmonic, from the vibrations of 16 atoms at and around the reacting bonds, with all the others held.", "warnings": "The optimiser's points go through the program's interface for dynamics, which can warn of a trajectory's energy whenever the search jumps to an unrelated structure. A real change of electronic state at a given structure shows against its single point, and is then listed as a doubt."}, "known_errors": ["This sort of step hasn't been checked against measurements. Where 17 saddles from the same search were set against experiments, mostly for small molecules on silicon and metals, r²SCAN+rVV10's energy from the gas was off by 0.38 eV on average (70% of their mean size), and too low in 16.", "In a random 44 steps with a whole barrier, a harder search from another seed moved that by a mean 0.04 eV (3%), and lowered no highest saddle by over 0.05 eV, but in two it found only a barrier 0.3 or 0.5 eV (5 or 48%) higher. Of eight with a partial or stray path, it lowered one by 1.05 eV (75% of those barriers' mean). Of 11 with no barrier, it gave a saddle in one. ", "Energies are electronic ones, extrapolated to no smearing, with no zero-point, thermal or entropy terms and no spin–orbit coupling. They hold for this slab and coverage, and the slab's size wasn't varied for this case.", "A surface that earlier steps prepared may not be in its lowest form. "], "doubts": ["The alloy is modelled as ordered, with alternate cube planes of In and Ga, so that the two alternate along the face's chains."], "reacting_bonds": {"mechanism_searched": "The reacting Ga atom and its Br₃ are drawn away from every atom that holds them. They may rest on others before they desorb.", "site_and_mechanism": "directly", "bonds_to_break": ["Ga55–As58", "Br63–Ga56", "Br65–In54"]}, "outcome": "No saddle was found. The atoms were dragged into the product's bonding, and fell out of it when they were let go. So as far as it was followed, the step needs only the rise to the products apart. The rest of the way to the gas wasn't calculated.", "values": [{"quantity": "rise with no saddle", "definition": "The energy of the products apart less that of the surface before the step. r²SCAN+rVV10 found no saddle on the way. The other methods didn't test for one.", "eV": {"r²SCAN+rVV10": 1.71, "HSE06-D3(BJ)": 1.98, "rev-vdW-DF2": 1.42, "RPBE": 0.44, "ωB97M-V": 1.67}, "agreement": "The slab's 4 methods with dispersion span 0.56 eV, or 33% of r²SCAN+rVV10's value.", "zero_point_term_to_add_eV": {"r²SCAN+rVV10": -0.03}}, {"quantity": "reaction energy", "definition": "The energy of the products apart less that of the surface before the step. It's negative where the step releases energy. The surface after is the lowest of 2 relaxed forms.", "eV": {"r²SCAN+rVV10": 1.71, "HSE06-D3(BJ)": 1.98, "rev-vdW-DF2": 1.42, "RPBE": 0.44, "ωB97M-V": 1.67}, "agreement": "The slab's 4 methods with dispersion agree on the sign, and span 0.56 eV, or 33% of r²SCAN+rVV10's value. RPBE, without dispersion, has the same sign as r²SCAN+rVV10.", "zero_point_term_to_add_eV": {"r²SCAN+rVV10": -0.03}}], "notes": ["A separate search over sites and conformers found no product of this equation alone that lies more than 0.05 eV below this path's."], "states": {"about": "All of these are r²SCAN+rVV10's, unless a key names another method. An atom's number is its place in the cell, and a bonded neighbour is any atom within about 1.3 times the sum of the covalent radii, which at a saddle can be a mere contact. Energies count from the surface before the step, with any arriving gas far away. Stiff vibrations are the harmonic ones above 1300 cm⁻¹, of the atoms around the reacting bonds alone. A slab's gap and edges are those of the whole thin slab at its k-points, surface states and underside included, so they aren't the material's own. Those points omit Γ, so they can overstate even the slab's gap, and serve only to compare states. Where a molecule has no bound empty level, its LUMO is a state of its box. The dipole is the whole cell's, and is positive where its positive end is on top.", "in_order": [{"state": "the surface before the step", "is": "a minimum", "energy_eV": 0.0, "lengths_Å": {"Ga55–As58": 2.43, "Br63–Ga56": 2.6, "Br65–In54": 2.81}, "stiff_vibrations_per_cm": [2104, 2153], "bonded_neighbours_Å": {"In54": "As51 2.56, As39 2.61, As59 2.67, Br65 2.81", "Ga55": "Br61 2.28, Br65 2.45, Br63 2.45, As58 2.43", "Ga56": "As50 2.42, As47 2.43, As59 2.44, Br63 2.60", "As58": "H64 1.53, Ga55 2.43, In42 2.69, In53 2.72", "Br63": "Ga55 2.45, Ga56 2.60", "Br65": "Ga55 2.45, In54 2.81"}, "bader_charges_e": {"In54": 0.88, "Ga55": 1.22, "Ga56": 0.81, "As58": -0.29, "Br63": -0.52, "Br65": -0.53}, "gap_eV": {"r²SCAN+rVV10": 1.5, "HSE06-D3(BJ)": 1.87}, "band_edges_from_the_vacuum_eV": {"r²SCAN+rVV10": {"highest_filled": -5.62, "lowest_empty": -4.13}, "HSE06-D3(BJ)": {"highest_filled": -5.79, "lowest_empty": -3.92}}, "dipole_e_Å": -0.16}, {"state": "the path's start", "is": "a minimum", "energy_eV": 0.0, "lengths_Å": {"Ga55–As58": 2.43, "Br63–Ga56": 2.59, "Br65–In54": 2.8}}, {"state": "the path's end", "is": "no minimum, but the point to which the atoms were dragged", "energy_eV": 1.41, "lengths_Å": {"Ga55–As58": 4.36, "Br63–Ga56": 4.47, "Br65–In54": 4.93}}, {"state": "the surface after the step", "is": "a minimum", "stiff_vibrations_per_cm": [2100, 2134], "bonded_neighbours_Å": {"In54": "As51 2.52, As39 2.56, As59 2.73", "Ga56": "As50 2.37, As47 2.40, As59 2.49", "As58": "H64 1.53, In53 2.58, In42 2.64"}, "bader_charges_e": {"In54": 0.76, "Ga56": 0.69, "As58": -0.14}, "gap_eV": {"r²SCAN+rVV10": 1.57, "HSE06-D3(BJ)": 1.93}, "band_edges_from_the_vacuum_eV": {"r²SCAN+rVV10": {"highest_filled": -5.16, "lowest_empty": -3.58}, "HSE06-D3(BJ)": {"highest_filled": -5.3, "lowest_empty": -3.37}}, "dipole_e_Å": 0.19}, {"state": "the leaving gas", "is": "a molecule of GaBr₃", "bonded_neighbours_Å": {"Ga55": "Br61 2.25, Br63 2.25, Br65 2.25", "Br63": "Ga55 2.25", "Br65": "Ga55 2.25"}, "bader_charges_e": {"Ga55": 1.37, "Br63": -0.46, "Br65": -0.46}, "homo_lumo_gap_eV": {"r²SCAN+rVV10": 4.73, "HSE06-D3(BJ)": 5.56}}]}, "structures": {"about": "Positions in Å of the reacting groups and the atoms that hold them, with the vacuum along +z. The minima and saddles are r²SCAN+rVV10's. The slab is periodic in its plane, so two bonded atoms may be printed a cell apart.", "the path's start": "As39 5.83 8.31 12.46; In42 6.91 5.90 12.45; As47 9.50 5.71 12.57; As50 2.55 7.44 14.86; As51 6.02 12.21 14.85; In53 13.37 5.04 14.31; In54 6.57 9.73 14.51; Ga55 6.97 5.95 16.70; Ga56 10.37 7.09 14.38; As58 5.89 4.96 14.76; As59 9.18 9.22 14.31; Br61 6.59 5.01 18.74; Br63 9.42 6.04 16.55; H64 5.38 6.41 14.68; Br65 6.24 8.28 16.88", "the surface after the step": "As39 5.84 8.24 12.41; In42 6.76 5.75 12.71; As47 9.42 5.68 12.58; As50 2.69 7.44 14.79; As51 6.02 12.31 14.83; In53 13.79 5.08 14.24; In54 6.58 9.94 14.19; Ga56 10.61 7.13 14.08; As58 6.05 4.58 14.97; As59 9.17 9.13 14.44; H64 6.09 5.95 15.64"}, "run_times": ["search for the lowest product with the learned potential PET-MAD and D3(BJ), 6 runs (62 to 66 atoms): 83 to 140 s each on 16 vCPUs (Intel Xeon).", "r²SCAN+rVV10 relaxation, with the learned potential PET-MAD choosing the steps, 15 runs (60 to 66 atoms): 41 to 164 s each on 16 vCPUs (AMD EPYC, AMD EPYC 9755, Intel Xeon, Intel Xeon 6975P-C, Intel Xeon Platinum 8488C).", "r²SCAN+rVV10 single point, with a search for lower electronic states, 18 runs (60 to 66 atoms): 79 to 254 s each on 16 vCPUs (AMD EPYC, AMD EPYC 9755, Intel Xeon, Intel Xeon 6975P-C).", "r²SCAN+rVV10 relaxation of a molecule in the DFT code, with the learned potential PET-MAD choosing the steps, 3 runs (2 to 4 atoms): 11 to 41 s each on 8 vCPUs (AMD EPYC, AMD EPYC 9755).", "r²SCAN+rVV10 single point of a molecule in the DFT code, with a search for lower electronic states, 3 runs (2 to 4 atoms): 13 to 38 s each on 8 vCPUs (AMD EPYC, AMD EPYC 9755).", "relaxations with the learned potential PET-MAD and D3(BJ) (66 atoms): 84 s on 8 vCPUs (AMD EPYC).", "search for the step's paths with the learned potential PET-MAD and D3(BJ) (66 atoms): 171 s on 16 vCPUs (Intel Xeon).", "starts for a second search with the learned potential PET-MAD and D3(BJ) (66 atoms): 114 s on 8 vCPUs (AMD EPYC).", "searches for saddles and their ends with a learned potential, and not DFT (66 atoms): 11 s on one shared H100.", "r²SCAN+rVV10 search for saddles and their ends in the DFT code, with the learned potential PET-MAD choosing the steps (66 atoms): 1,898 s on 16 vCPUs (AMD EPYC 9755).", "first guesses at the step's saddles with the learned potential PET-MAD and D3(BJ) (66 atoms): 72 s on 16 vCPUs (Intel Xeon).", "relaxations with a learned potential, and not DFT (62 atoms): 4 s on one shared H100.", "checks of the proposed structures with the learned potential PET-MAD and D3(BJ) (66 atoms): 28 s on 8 vCPUs (AMD EPYC).", "rev-vdW-DF2 single point of a molecule in the DFT code, with a search for lower electronic states (4 atoms): 20 s on 8 vCPUs (AMD EPYC 9755).", "RPBE single point of a molecule in the DFT code, with a search for lower electronic states (4 atoms): 7 s on 8 vCPUs (AMD EPYC 9755).", "HSE06-D3(BJ) single point of a molecule in the DFT code, with a search for lower electronic states (4 atoms): 18 s on 8 vCPUs (AMD EPYC 9755).", "ωB97M-V single point of a molecule in the DFT code, with a search for lower electronic states (4 atoms): 41 s on 8 vCPUs (AMD EPYC 9755).", "rev-vdW-DF2 single point, with a search for lower electronic states, 2 runs (62 to 66 atoms): 77 to 84 s each on 16 vCPUs (AMD EPYC).", "RPBE single point, with a search for lower electronic states, 2 runs (62 to 66 atoms): 120 to 254 s each on 16 vCPUs (AMD EPYC, Intel Xeon Platinum 8259CL).", "HSE06-D3(BJ) single point, with a search for lower electronic states, 2 runs (62 to 66 atoms): 25 to 26 s each on one H100.", "ωB97M-V single point, with a search for lower electronic states, 2 runs (62 to 66 atoms): 60 to 62 s each on one H100.", "r²SCAN+rVV10 force constants by finite differences in the DFT code, 2 runs (62 to 66 atoms): 1,493 to 1,572 s each on 16 vCPUs (AMD EPYC, Intel Xeon).", "r²SCAN+rVV10 force constants by finite differences in the DFT code (4 atoms): 69 s on 8 vCPUs (AMD EPYC 9755)."]}